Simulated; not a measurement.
{"film": "amorphous In–Ga–Zn oxide (In:Ga:Zn = 3:2:1)", "defect": "one N in place of an O", "series": "N atoms in place of O in amorphous In–Ga–Zn oxide (In:Ga:Zn = 3:2:1), from site to site", "method": "Plane-wave PAW DFT in our DFT code, at the one k-point (¼, ¼, ¼) and at the film's own fixed lattice. r²SCAN found the structures, with the middle of a smooth cutoff at 330 eV in the searches and then at 540 eV. HSE06, DD-PBE0 and HISS are single points at those structures, at 510 eV. DD-PBE0 has 1/ε∞ = 0.267 of exact exchange, by the film's calculated ε∞, and HISS is a double range-separated hybrid. An even number of electrons was relaxed without spin, and then tested for a lower magnetic state in r²SCAN, but not in the hybrids. \"HSE06, relaxed\" is no single point, but has each structure converged again in HSE06. At each charge DFT relaxed starting structures about the site. Where a first round of those gave a form of the wanted sort, with an even number of electrons, a learned potential proposed more. The lowest form of that sort was taken, which needn't be the lowest in the cell. Where hops were searched, it then settled, step by step, into any lower minimum that it reaches with its charge kept, either over less than 0.2 eV or, if that minimum is no hop away, by a way no higher than its lowest hop. The film wasn't annealed about it. At −1 it's the ion N³⁻ at the chosen O's site, or within 2.5 Å of it. At 0 that N has one hole, and at +1 it's bonded to a neighbouring O, wherever the two then lie. A lone N with two holes, or one that is bonded to several O, wasn't searched. A single hole counts as trapped if two atoms have at least 0.45 of its spin in r²SCAN, by Hirshfeld's moments. r²SCAN tends to spread a hole, and to distort the film too little about it. It may find none where a hybrid would, and the hybrids' single points may bind one too weakly. That, or a missed form, would make the correlation energy U too low. A formation energy has the Fermi level at the same method's conduction edge, counts N from ½N₂ and O from ½O₂ at rest, and has Kumagai and Oba's correction for a charge's images. A level (q/q′) is the Fermi level at which those charges' lowest forms tie. Unless they say otherwise, levels are counted from the same method's conduction edge in the perfect cell, with its atoms at rest, so a positive one is in the band. The valence edge is that cell's highest filled level, and a level under it means that the holes would rather be in the band. Two charges' forms may lie at different places, and what is calculated from both then includes the energy of that move. The edges are from a 2×2×2 mesh through Γ. Electrons that spread over more than a quarter of the atoms are the band's, and give no value. Atoms' charges and spins, lengths and harmonic wavenumbers are r²SCAN's, the last with all but the defect's own atoms held. A free energy adds the ideal gases, those atoms' modes and an O₂'s spin states, less the chosen O's three modes for each O of the film that those atoms include or replace, and no other change in the film's vibrations or edges. To see whether the glass itself had relaxed, each of r²SCAN's forms was undone and relaxed, which can miss a gain. A form one hop away wasn't, and may include one. It's the end of a hop that was recorded, and others may end lower. In, Ga and Zn count as bonded to O, F or N within 2.65, 2.35 and 2.5 Å, and to Cl within 0.35 more. Two anions are bonded within 2.1 Å, or 2.3 with Cl. A metal's count of O leaves out an added O₂. Its bond to O is broken or made if it passes that length by 0.15 Å on both sides. Coordinates are in Å from the middle of the defect's anions, or from the O that has most of a lone hole, as are a form's distances to the chosen site and to other forms. The film's change leaves out any atom that is added or taken out, with its bonds.", "film's_making": "The film is modelled by 8 cubic, periodic and stoichiometric cells of 174 atoms, with no surface and no hydrogen of their own. A learned potential cooled each from a melt, at 10 K/ps from 1,900 to 700 K, at no pressure. r²SCAN relaxed the cells to zero pressure, though a cube keeps a shear stress of about 1 GPa, and aged them: it put a vacancy (neutral, and +2) or a proton at each O, or a hydride beside each metal atom, relaxed, undid that and relaxed again, and kept any form that was over 0.04 eV lower with no O–O or metal–metal bond. A wider search can still find lower ones. A sputtered or ALD film isn't made so, and its structure may differ.", "known_errors": "At 30 sites of ten such defects in three compositions, r²SCAN's search was repeated with up to twice the starts and other random shakes. Of their 55 forms, 51 kept their energy within 0.05 eV. The other four differed by 0.3 to 0.5 eV (20 to 35% of r²SCAN's mean gap), two each way, so a search can miss a lower form. In cells four times as large, relaxed again in r²SCAN at the lower cutoff and with no new search, 55 formation energies moved by 0.13 eV, and 39 levels by 0.12 (root mean squares; both about 9% of that gap). Those of charged added O, of two holes and of two trapped electrons moved by up to 0.5. At the same structures, 16 r²SCAN levels differed in VASP by 0.04 eV, and 47 formation energies by 0.08 (root mean squares; 3 and 6% of that gap). From each method's conduction edge, 27 two-electron levels of added O, and of N, F or Cl in an O's place, lay on average 0.60 eV higher in r²SCAN than in the RPA with G₀W₀'s edge, and 0.42 higher in HSE06 (20 and 14% of G₀W₀'s gap). DD-PBE0's and HISS's differed from the RPA's by 2 and 4% of it (root mean squares).", "lab_check": "No energy or level of this defect in an amorphous film was compared with a measurement, so those and their trends with composition are unchecked. In crystals, the enthalpies of making Zn₃N₂, GaN and InN from their metals' oxides and N₂, with O₂ given off, were compared with measured ones, at 298 K and with r²SCAN's harmonic modes. HSE06's were 8% too low (0.39 eV for each N; a root mean square), which misses our bar of 0.2 eV, DD-PBE0's 8%, r²SCAN's 6% and HISS's 3%. HSE06's changes between metals were off by 22% of the measured changes, within our bar of 50%. In crystalline ZnO, the (0/−1) level's depth under the conduction edge was compared with a measured optical threshold. HSE06's was 45% too shallow (0.95 eV), which misses our bar of 0.3 eV, r²SCAN's 72%, DD-PBE0's 30% and HISS's 27%, though a threshold can overstate a level's depth. There HSE06 puts most of the neutral form's hole on N, as is observed. The level's change between oxides is unchecked. HSE06's gap of amorphous InGaZnO₄ is 21% under measured ones, and DD-PBE0's and HISS's are 8 to 9% over.", "cell": {"atoms": "In36 Ga24 Zn12 O102", "side_Å": 13.08, "film's_density_g/cm³": 6.15}, "site": "cell 2, site 82 (In2Zn), an O that was chosen at random, apart from its cell's others", "that_O_in_the_perfect_film": {"its_metals_(and_how_many_O_each_has)": "Zn at 2.01 Å (5 O), In at 2.04 Å (5 O), In at 2.10 Å (5 O)", "Bader_charge_e": -1.25, "electron's_potential_energy_over_the_mean_at_O_eV": 0.44, "atoms_within_3.5_Å_of_it_xyz": "O 0.00 0.00 0.00; Zn 0.12 2.00 0.19; In -0.64 -0.95 -1.69; In -0.75 -1.31 1.47; Ga 2.49 -0.29 -1.18; O -0.66 -2.69 -0.27; O 2.40 1.34 -0.48; O 1.21 -0.40 -2.57; O -1.02 0.30 2.75; O -1.76 2.37 0.64; O 2.74 -1.89 -0.32; O -2.54 -0.14 -2.23; Ga -2.22 1.55 2.19"}, "cell's_gap_eV": {"r²SCAN": 1.1, "HSE06": 2.18, "DD-PBE0": 3.04, "HISS": 3.07, "HSE06, relaxed": 2.29}, "calculated_static_permittivity_in_the_correction": 14.0, "charges": [{"charge": "+1", "starting_structures": "33", "it_is": "N bonded to an O", "bonds": ["O–N at 1.494 Å"], "its_anions": [{"atom": "O", "its_metals_(and_how_many_O_each_has)": "In at 2.23 Å (7 O), In at 2.31 Å (6 O), In at 2.54 Å (6 O)", "Bader_charge_e": -0.89}, {"atom": "N", "its_metals_(and_how_many_O_each_has)": "In at 2.07 Å (3 O), In at 2.12 Å (3 O), In at 2.15 Å (6 O)", "Bader_charge_e": -0.88}], "from_the_chosen_site_Å": 2.78, "film's_change": {"furthest_move": "Zn by 0.94 Å", "move_over_0.5_Å": "1 Zn, 1 O and 2 In", "bonds_made": "2 In–O and 1 Zn–O"}, "atoms_within_3.5_Å_xyz": "O -0.42 -0.58 -0.21; N 0.42 0.58 0.21; In 2.09 -0.77 0.19; In -0.33 0.96 2.10; In 0.12 1.78 -1.51; In -0.03 -1.68 -2.20; In -2.42 -1.31 0.44; O 1.81 -0.66 -2.07; O -0.80 0.32 -2.84; O -2.19 0.12 2.05; O -1.33 -2.74 -0.97; O 1.34 -2.84 0.62; O -3.33 -0.07 -0.94", "its_own_atoms'_wavenumbers_cm⁻¹": [827, 688, 554, 422, 276, 215], "formation_energy_eV": {"r²SCAN": 5.02, "HSE06": 5.15, "DD-PBE0": 5.53, "HISS": 5.77, "HSE06, relaxed": 5.18}, "of_which_the_images'_correction_in_r²SCAN_eV": 0.07, "to_add_for_a_free_energy_eV": {"against": "1 bar of N₂ and 0.2 bar of O₂"}}, {"charge": "0", "starting_structures": "8, of which 1 shared their charge with a band, or had no bond to hold it", "its_anions": [{"atom": "N", "its_metals_(and_how_many_O_each_has)": "Zn at 1.98 Å (3 O), In at 2.10 Å (4 O), In at 2.15 Å (4 O)", "Bader_charge_e": -1.06, "spin": 0.8}], "atoms_with_at_least_0.1_of_the_hole's_spin": [{"atom": "N", "its_metals_(and_how_many_O_each_has)": "Zn at 1.98 Å (3 O), In at 2.10 Å (4 O), In at 2.15 Å (4 O)", "Bader_charge_e": -1.06, "spin": 0.8, "is_the_defect's_own_atom": true}], "from_the_chosen_site_Å": 0.22, "film's_change": {"furthest_move": "O by 0.13 Å"}, "atoms_within_3.5_Å_xyz": "N 0.00 0.00 0.00; Zn 0.23 1.96 0.14; In -0.51 -1.07 -1.74; In -0.59 -1.46 1.47; O 2.56 1.16 -0.55; O -1.66 2.26 0.63; O -0.50 -2.84 -0.32; O -0.98 0.12 2.77; O 1.39 -0.56 -2.62; Ga 2.73 -0.46 -1.28; Ga -2.10 1.40 2.17; O -2.43 -0.27 -2.30", "formation_energy_eV": {"r²SCAN": 4.49, "HSE06": 4.57, "DD-PBE0": 4.57, "HISS": 4.63, "HSE06, relaxed": 4.56}}, {"charge": "−1", "starting_structures": "30", "it_is": "a nitride ion", "its_anions": [{"atom": "N", "its_metals_(and_how_many_O_each_has)": "Ga at 1.89 Å (3 O), Zn at 2.00 Å (3 O), In at 2.12 Å (4 O), In at 2.13 Å (4 O)", "Bader_charge_e": -1.52}], "from_the_chosen_site_Å": 0.12, "film's_change": {"furthest_move": "In by 1.09 Å", "move_over_0.5_Å": "1 In, 1 Ga and 3 O", "bonds_broken": "2 In–O, 1 Ga–O and 1 Zn–O", "bonds_made": "2 In–O and 1 Ga–O"}, "atoms_within_3.5_Å_xyz": "N 0.00 0.00 0.00; Ga 1.84 -0.28 -0.32; Zn -0.13 2.00 0.10; In -0.73 -0.93 -1.76; In -0.77 -1.33 1.47; O 1.07 -0.36 -2.61; O -0.73 -2.76 -0.34; O 2.66 -0.35 1.48; O -1.25 0.20 2.81; O -1.93 2.38 0.64; O 2.79 1.22 -0.77; O 2.56 -2.01 -0.61; O 1.50 2.93 1.09; O 0.25 3.14 -1.52", "its_own_atoms'_wavenumbers_cm⁻¹": [639, 578, 534], "highest_filled_Kohn–Sham_level,_where_it's_over_the_valence_edge_and_lies_at_the_defect,_from_the_conduction_edge_eV": {"HSE06": -1.9, "DD-PBE0": -2.73, "HISS": -2.71, "HSE06, relaxed": -1.94}, "formation_energy_eV": {"r²SCAN": 3.89, "HSE06": 3.61, "DD-PBE0": 3.25, "HISS": 3.34, "HSE06, relaxed": 3.56}, "of_which_the_images'_correction_in_r²SCAN_eV": 0.11, "to_add_for_a_free_energy_eV": {"against": "1 bar of N₂ and 0.2 bar of O₂", "100 °C": -0.03}}], "between_the_charges'_forms_in_r²SCAN_Å": {"+1 and 0": 2.9, "+1 and −1": 2.9, "0 and −1": 0.2}, "levels_from_the_conduction_edge_eV": {"(+1/−1)": {"r²SCAN": -0.57, "HSE06": -0.77, "DD-PBE0": -1.14, "HISS": -1.22, "HSE06, relaxed": -0.81}, "(+1/0)": {"r²SCAN": -0.52, "HSE06": -0.58, "DD-PBE0": -0.96, "HISS": -1.14, "HSE06, relaxed": -0.61}, "(0/−1)": {"r²SCAN": -0.61, "HSE06": -0.96, "DD-PBE0": -1.32, "HISS": -1.3, "HSE06, relaxed": -1.01}}, "those_levels_over_the_valence_edge_eV": {"(+1/−1)": {"r²SCAN": 0.54, "HSE06": 1.41, "DD-PBE0": 1.9, "HISS": 1.85, "HSE06, relaxed": 1.48}, "(+1/0)": {"r²SCAN": 0.58, "HSE06": 1.6, "DD-PBE0": 2.08, "HISS": 1.93, "HSE06, relaxed": 1.67}, "(0/−1)": {"r²SCAN": 0.49, "HSE06": 1.22, "DD-PBE0": 1.73, "HISS": 1.77, "HSE06, relaxed": 1.28}}, "correlation_energy_U,_the_second_electron's_level_less_the_first's_eV": {"r²SCAN": -0.09, "HSE06": -0.38, "DD-PBE0": -0.35, "HISS": -0.16, "HSE06, relaxed": -0.39}, "stablest_of_these_charges_at_the_conduction_edge,_before_any_hop": {"r²SCAN": "−1", "HSE06": "−1", "DD-PBE0": "−1", "HISS": "−1", "HSE06, relaxed": "−1"}, "those_methods_agree_on_it": true, "formation_energy_of_this_site's_bare_vacancy,_before_any_settling_elsewhere,_by_charge_eV": {"+2": {"r²SCAN": 2.37, "HSE06": 2.5, "DD-PBE0": 3.25, "HISS": 3.44, "HSE06, relaxed": 2.57}, "0": {"r²SCAN": 2.8, "HSE06": 2.6, "DD-PBE0": 2.64, "HISS": 2.99, "HSE06, relaxed": 2.59}}, "energy_of_filling_it_from_½N₂,_with_electrons_at_the_conduction_edge_eV": {"from charge 0 to −1": {"r²SCAN": 1.09, "HSE06": 1.01, "DD-PBE0": 0.61, "HISS": 0.35, "HSE06, relaxed": 0.97}, "from charge +2 to −1": {"r²SCAN": 1.51, "HSE06": 1.1, "DD-PBE0": 0.0, "HISS": -0.1, "HSE06, relaxed": 0.99}}, "note_on_the_runs": "A run of rough relaxations has up to four, with the time of all and the steps of the longest.", "run_times": ["rough r²SCAN relaxations of a search, in our DFT code, 41 runs (174 atoms): 63 to 3,136 s each on 4 vCPUs (AMD EPYC, Intel Xeon).", "relaxations with a learned potential, and not DFT, 2 runs (174 atoms): 7 s each on one shared H100.", "r²SCAN relaxation and single point, in our DFT code, 5 runs (174 atoms): 163 to 298 s each on 8 vCPUs (AMD EPYC).", "single points in HSE06, DD-PBE0, HISS, with the search for lower states, in our DFT code, 3 runs (174 atoms): 45 to 98 s each on one H100.", "HSE06 relaxation and single point, in our DFT code, 3 runs (174 atoms): 25 to 47 s each on one H100.", "r²SCAN force constants by finite differences, in our DFT code, 3 runs (174 atoms): 191 to 409 s each on 8 vCPUs (AMD EPYC).", "the molecule N₂ in each method, with its modes, in our DFT code (2 atoms): 489 s on 8 vCPUs (Intel Xeon).", "the molecule O₂ in each method, in our DFT code (2 atoms): 291 s on 8 vCPUs (AMD EPYC).", "rough r²SCAN relaxations of a search, in our DFT code (174 atoms): 60 s on 8 vCPUs (AMD EPYC).", "single points in HSE06, DD-PBE0, HISS, with the search for lower states, in our DFT code (174 atoms): 42 s on one H200.", "HSE06 relaxation and single point, in our DFT code (174 atoms): 20 s on one H200.", "single points in r²SCAN, HSE06, DD-PBE0, HISS, with the search for lower states, in our DFT code (174 atoms): 122 s on one H200.", "single points in HSE06, with the search for lower states, in our DFT code (174 atoms): 36 s on one H200."]}